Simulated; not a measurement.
{"material": "amorphous B₄₅N₄₀H₁₀C₅ at 2.497 g/cm³", "nominal_atomic_percent": {"B": 45.0, "C": 5.0, "H": 10.0, "N": 40.0}, "how_its_cells_were_made": "Learned potentials (NEPs) cooled 6 melts of about 108 atoms (starting temperature 3800 to 4000 K) at 8.3 to 35 K/ps, at the stated density. Of several coolings of each, the amorphous one of lowest energy was annealed by the learned potential PET-MAD. The amorphous ones were 6 from NEP89. VASP, in r²SCAN+rVV10 without spin, then relaxed each glass's atoms at 0 K. Springs hindered gas molecules from forming while it was hot. The density is an input. So fast a quench leaves far more dangling bonds than a real film has, and the composition may really crystallise or unmix.", "cell": "Number 3 of 6. One cell's values scatter about the glass's.", "atoms_in_the_cell": {"B": 48, "C": 5, "H": 11, "N": 43}, "structure": {"method": "A learned potential's quench, last relaxed in r²SCAN+rVV10 by our DFT code.", "cubic_cell_side_angstrom": 9.256, "positions_angstrom": {"B": [[0.93, 0.72, 6.28], [0.33, 7.09, 6.25], [6.39, 8.63, 4.3], [1.25, 8.46, 8.2], [1.24, 3.02, 5.46], [1.09, 1.29, 3.75], [4.59, 3.84, 6.11], [5.5, 0.12, 1.81], [3.02, 0.02, 1.34], [1.13, 4.77, 1.25], [2.11, 6.97, 0.62], [2.3, 1.53, 8.74], [2.69, 8.4, 7.25], [6.41, 6.35, 0.48], [5.56, 2.4, 3.01], [1.38, 1.96, 1.37], [2.16, 8.69, 5.17], [8.82, 8.66, 4.65], [4.44, 7.71, 9.06], [6.58, 1.27, 7.78], [3.72, 5.14, 0.53], [4.72, 4.81, 3.87], [3.37, 1.71, 6.51], [7.77, 1.48, 3.89], [7.43, 3.87, 4.04], [4.65, 0.75, 9.04], [0.47, 4.82, 6.9], [7.73, 6.3, 7.71], [6.54, 4.27, 1.81], [9.0, 6.86, 0.4], [2.38, 5.05, 4.92], [7.14, 1.95, 0.88], [3.13, 2.9, 3.93], [9.05, 1.17, 8.4], [5.89, 6.72, 2.73], [3.58, 0.97, 2.64], [6.56, 5.15, 5.79], [5.25, 8.34, 6.7], [6.87, 8.7, 8.83], [2.45, 6.7, 5.04], [5.97, 2.27, 5.56], [5.28, 2.95, 9.17], [5.23, 5.46, 7.83], [8.94, 2.99, 2.35], [8.63, 6.03, 4.38], [4.37, 7.44, 4.38], [8.16, 5.5, 2.21], [3.47, 3.54, 8.16]], "C": [[6.61, 3.46, 0.45], [9.25, 2.47, 7.51], [3.89, 3.63, 0.39], [7.54, 7.16, 9.05], [0.0, 3.77, 7.85]], "H": [[7.29, 3.82, 8.93], [8.91, 4.04, 8.83], [7.16, 8.34, 2.41], [7.29, 8.78, 6.77], [3.25, 3.07, 1.06], [3.69, 7.33, 1.78], [7.84, 1.93, 6.21], [8.29, 2.27, 1.34], [8.25, 6.42, 3.18], [0.46, 5.62, 4.02], [4.59, 3.91, 2.01]], "N": [[6.23, 8.19, 2.8], [4.27, 4.47, 7.36], [5.32, 1.76, 8.36], [4.86, 6.31, 3.53], [1.75, 7.45, 6.1], [2.1, 0.9, 2.3], [0.47, 2.11, 6.26], [4.5, 2.4, 5.87], [0.28, 9.25, 7.44], [3.02, 7.82, 4.29], [6.67, 5.86, 1.81], [2.62, 0.41, 6.27], [2.79, 2.41, 7.63], [2.37, 5.57, 0.84], [6.45, 8.89, 7.34], [7.61, 0.15, 4.42], [7.58, 0.93, 8.98], [0.86, 0.1, 4.69], [3.3, 4.32, 4.07], [1.9, 2.37, 4.37], [1.4, 4.4, 5.8], [4.14, 2.0, 3.34], [3.28, 7.8, 0.97], [5.45, 8.81, 0.34], [0.99, 3.38, 1.72], [4.12, 8.01, 7.57], [5.36, 3.91, 2.68], [9.0, 1.88, 3.32], [7.92, 4.08, 2.67], [6.52, 5.69, 7.15], [0.95, 7.59, 0.09], [6.89, 2.0, 6.56], [7.68, 4.97, 4.9], [9.1, 6.11, 7.17], [6.16, 1.41, 1.96], [3.32, 0.83, 0.17], [5.36, 8.21, 5.19], [4.94, 6.13, 9.2], [8.68, 7.33, 5.13], [9.21, 5.67, 1.24], [1.0, 1.39, 0.12], [6.68, 2.53, 4.21], [5.37, 4.62, 5.23]]}}, "density": {"method": "It's an input.", "g_per_cm3": 2.5}, "pressure": {"method": "The static pressure at that density, in r²SCAN+rVV10 by our DFT code.", "known_error": "It was within 1.5 GPa of VASP's in 19 films. It depends on the quench, and isn't a prediction of a deposited film's stress.", "gpa": 2.7}, "thermal_conductivity": {"method": "Calculated by the harmonic theory of Allen and Feldman, in r²SCAN+rVV10 without spin, by our plane-wave PAW DFT code. That relaxed the cell's atoms again at its volume, to 0.003 eV/Å, and found its force constants by perturbation theory, at 500 eV and the k-point (¼, ¼, ¼). They were interpolated to 4×4×4 wavevectors, with the long-ranged forces of the Born charges. A mode's diffusivity sums its couplings to the others by the heat flux, and we gave that sum's delta function a Gaussian's standard deviation of 2.4 meV, which is four spacings of the lower half of the modes. The modes have Bose–Einstein statistics, and the structure is frozen at every temperature. Anharmonicity, the long free paths of sound waves, any electrons' heat and a film's interfaces are left out.", "known_error": "It failed its check, and can read far too low. For 17 films of silicon nitride, silicon and carbon at room temperature, it gave a median 0.7 of the measured value, and 0.4 to 1.0 for eight in ten. It told them apart no better than one constant does. Hydrogenated silicon came out at a third of the measured value, and a bulk diamond-like carbon at under a tenth. Three carbon films read 0.8 to 1.5 at room temperature, and 0.4 to 0.9 at 100 K.", "cautions": ["Some of these results are doubtful; see the notes after them."], "at_300_k_w_per_m_k": 1.59, "along_x_y_and_z_at_300_k_w_per_m_k": [1.67, 1.75, 1.35], "by_temperature_w_per_m_k": {"100 K": 0.402, "150 K": 0.724, "200 K": 1.05, "250 K": 1.34, "300 K": 1.59, "400 K": 1.97, "500 K": 2.23, "600 K": 2.4}, "notes_on_the_results": {"cautions": ["In this cell, halving or doubling the Gaussian changes the value at 100 K by 23%."]}}, "dielectric_response": {"method": "Perturbation theory in r²SCAN+rVV10 by our DFT code, on a shifted 2×2×2 mesh, with the ions' part from the harmonic modes at Γ. One soft mode can dominate that part in a cell.", "known_error": "These weren't checked against measurements, and defect levels in a quenched cell's gap can inflate them. In 16 cells the electronic constant was a median 7% above that of a method in VASP, and the static one 11%.", "electronic_dielectric_constant": 4.66, "static_dielectric_constant": 8.62, "mean_born_charges_e": {"B": 2.02, "C": -1.13, "H": 0.04, "N": -2.13}}, "run_times": ["r²SCAN+rVV10 relaxation, perturbation theory with a field and Allen–Feldman sums in our DFT code (107 atoms): 476 s on 16 vCPUs (AMD EPYC)."]}